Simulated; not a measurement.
{"formula": "Rb6OSI2", "space_group": "Fm-3m", "property": "electric field gradients and quadrupole couplings", "method": {"name": "r²SCAN+rVV10", "program": "dft", "known_error": "In our tests on 74 crystals, 83 quadrupole couplings of various elements lay typically 10% from the measured ones, and within 25% four times in five, though small ones can be far off."}, "notes": ["The gradients are for atoms at rest. Vzz is the tensor's principal value of largest size. A coupling is the size of eQVzz/h, for the isotope's tabulated quadrupole moment Q (Stone, IAEA, INDC(NDS)-0833, 2021).", "Spin–orbit coupling is left out, which can move the gradients at and beside I. In our tests it moved some heavy elements' by next to nothing, and Bi's in Bi₂Se₃ by over half.", "The remaining notes are on the crystal's structure and ground state.", "The gap in r²SCAN+rVV10 is typically 20 to 30% too narrow, by our tests."], "structure": {"cell": {"a": 11.697}, "sites": [["Rb", "24e", 0.2329, 0, 0], ["O", "4a", 0, 0, 0], ["S", "4b", 0.5, 0.5, 0.5], ["I", "8c", 0.25, 0.25, 0.25]], "relaxed_in": "r²SCAN+rVV10", "starting_structure": "a calculated one from the Alexandria database"}, "values": {"sites": {"Rb": {"Vzz_1e21_V_per_m2": -18.1, "asymmetry": 0.0, "Vzz_axis": "along ⟨100⟩ (towards a neighbouring O)", "isotope": "87Rb", "quadrupole_coupling_size_MHz": 58.5, "highest_NQR_line_MHz": 29.2}, "O": {"Vzz_1e21_V_per_m2": 0.0}, "S": {"Vzz_1e21_V_per_m2": 0.0}, "I": {"Vzz_1e21_V_per_m2": 0.0}}}, "ground_state": {"method": "r²SCAN+rVV10", "program": "dft", "energy_above_hull_meV_per_atom": 61, "magnetic_order": "none"}, "notes_on_the_results": {"notes": ["Among the atoms of Rb, Vzz lies along 3 different directions."]}, "run_times": {"this_property": ["r²SCAN+rVV10 single point with electric field gradients (10 atoms, 5×5×5 k-mesh): 17 s on 4 vCPUs (Intel Xeon)."]}}